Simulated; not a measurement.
{"material": "amorphous SiO₂/largely crystalline HfO₂ with an oxide layer of 50% Bi and 50% Rb", "family": "dipole layers between amorphous silica and largely crystalline hafnia", "design": {"dopant": "Rb", "codopant": "Bi", "share": 50}, "added_cations_1e14_per_cm2": {"Bi": 3.63, "Rb": 3.63}, "method": "Learned potentials made this structure. NEP89 quenched the two films, and PET-MAD relaxed them, and then, with every mass set to 25 u, melted the middle of the stack at 5000 K, held it at 3200 K for 4.5 ps, cooled it to 1400 K in 9 ps and then to 100 K, and relaxed it. r²SCAN at 500 eV (PAW, Γ point, dipole correction) then relaxed it for up to 12 steps, towards 0.12 eV/Å. Atoms tagged 0 stayed where the potentials put them, and those tagged 2 moved as one body. The undoped stacks' and crystalline oxides' values were calculated beforehand in the DFT code, with the same PAW files. A threshold shift is the vacuum step of a blank, which is the same stack with a layer of HfO₂, less this stack's.", "check_against_measurements": "This method missed its check: for six elements, differences between mean shifts were 0.32 V off, where 0.25 was allowed and predicting no change gives 0.44. That supports a large change's direction, and not its size. The other quantities are unchecked. No measured shift was compared for Bi. No measured shift was compared for Rb.", "limits": "There is no silicon channel, gate metal or fixed charge, and the layer was put at the interface by hand. The potentials have no explicit long-range electrostatics. PET-MAD's energies favour large dipoles more than r²SCAN's do, so it probably exaggerates differences between layers. The slab's free faces can set its gap. The melt's height is fixed by an assumed volume for each oxide, which the added thickness mostly repeats.", "note": "This is one small glass. Its step scatters from glass to glass by 0.6 to 1.2 V, depending on the layer, so only the mean of many is a prediction. A state's shares are as the DFT code divides it among the atoms, and another division would give other shares.", "zero_of_the_shifts": "The blank only adds HfO₂ to HfO₂, which should shift nothing, yet its vacuum step lies 0.26 ± 0.05 V from that of the stack with no layer, for an unknown cause. So the zero of these shifts is unsure by about that much, and those from the blank were mostly more negative than the measured ones.", "threshold_shift_of_all_cells_V": {"mean": -1.422, "standard_error": 0.084, "cells": 125, "mean_from_the_stack_with_no_layer": -1.171}, "r2SCAN": {"vacuum_step_hafnia_less_silica_eV": -0.458, "slab_gap_eV": 3.251, "highest_filled_state_shares": {"O": 0.92, "Si": 0.0, "Hf": 0.05, "Rb": 0.0, "Bi": 0.03}, "lowest_empty_state_shares": {"O": 0.42, "Si": 0.01, "Hf": 0.09, "Rb": 0.01, "Bi": 0.48}, "threshold_shift_V": -1.135, "largest_force_left_eV_per_angstrom": 0.184, "dopants": {"Bi": {"effective_coordination_number": 4.42, "oxygen_bond_angstrom": 2.25, "share_of_its_oxygens_on_Si": 0.32, "share_of_its_oxygens_on_Hf": 0.74}, "Rb": {"effective_coordination_number": 6.38, "oxygen_bond_angstrom": 2.967, "share_of_its_oxygens_on_Si": 0.71, "share_of_its_oxygens_on_Hf": 0.43}}, "Si_O_Si_bridges": 42, "oxygens_on_one_Si": 12, "O_O_bonds": 0}, "structure_from_the_learned_potentials": {"cell_angstrom": [10.5, 10.5, 29.0], "elements": "O O O Si O Si O Si O O O Si Si O Si O Si O O Si O O O Si Si O O O Si Si O Si O Si O Si O Si O Si O O Si O Si O O O O Si O O O O O O O O O O Si O Si O Si O O O O O Si O O O O O Hf O Hf Hf Hf Hf O O O O Hf O O Hf O O Hf O O Hf O O Hf O O O Hf O O O O Hf O Hf Hf O O O Hf O Hf O Hf O Hf O O Hf O O O O O O O O O O Hf Hf O Hf O Hf O O Hf O O O Rb O O Rb Bi O Rb Rb Bi O Bi O Bi O", "tags": "0001011001011100000101101101110001101010100110110100101011000011010100011111211122112121222222122211211121212212221112121112222121121121221221121111111111111111", "positions_angstrom": [[5.747, 2.725, 7.44], [1.735, 3.892, 5.471], [0.318, 4.396, 7.617], [6.431, 2.897, 8.927], [6.294, 5.914, 7.3], [6.669, 8.27, 16.538], [1.222, 3.841, 10.206], [0.259, 4.372, 5.99], [9.318, 0.576, 5.209], [5.617, 7.015, 16.364], [5.131, 6.697, 5.204], [9.714, 9.81, 10.542], [0.512, 4.969, 9.176], [0.775, 1.832, 12.108], [8.843, 1.992, 5.869], [10.344, 5.91, 5.587], [7.461, 5.685, 8.402], [9.013, 8.357, 5.849], [1.593, 8.544, 7.573], [6.673, 10.44, 10.295], [6.5, 4.325, 5.249], [5.647, 9.284, 9.623], [10.186, 9.966, 12.075], [5.953, 2.95, 5.85], [1.495, 8.005, 9.104], [5.305, 5.683, 11.998], [3.918, 0.04, 8.436], [9.65, 5.336, 10.01], [9.152, 5.223, 11.585], [4.265, 8.96, 8.81], [9.634, 3.344, 5.38], [9.035, 6.769, 6.051], [1.346, 0.962, 8.242], [1.006, 3.414, 11.818], [7.684, 4.546, 11.6], [6.416, 5.857, 5.67], [0.229, 8.692, 9.878], [2.049, 9.017, 6.091], [6.787, 1.351, 9.393], [10.226, 0.905, 8.272], [6.84, 6.2, 9.814], [4.352, 7.884, 7.542], [3.193, 3.701, 6.199], [1.355, 6.375, 9.108], [6.228, 5.065, 10.927], [0.735, 9.336, 5.233], [2.975, 8.447, 9.708], [8.687, 1.483, 12.925], [9.304, 1.963, 7.438], [3.317, 3.197, 13.848], [8.743, 6.346, 7.624], [9.842, 10.011, 7.546], [9.468, 6.127, 15.659], [4.4, 3.028, 5.286], [8.095, 9.582, 10.381], [3.531, 5.275, 6.68], [5.604, 3.652, 10.145], [2.28, 3.874, 12.718], [7.236, 1.981, 5.534], [2.794, 10.474, 6.198], [9.833, 9.723, 5.946], [7.792, 6.409, 5.096], [10.15, 0.882, 12.928], [5.709, 9.572, 16.7], [3.943, 6.858, 6.306], [9.882, 0.78, 9.825], [7.516, 4.09, 8.719], [9.323, 6.553, 12.493], [2.828, 7.73, 5.493], [3.059, 2.506, 7.321], [2.815, 0.906, 7.551], [6.129, 0.357, 11.752], [6.185, 1.82, 15.223], [2.132, 0.268, 19.43], [7.263, 2.306, 18.354], [0.43, 8.181, 14.959], [0.433, 5.618, 23.474], [5.577, 3.138, 20.256], [6.283, 1.017, 16.975], [9.833, 4.554, 16.882], [2.184, 8.283, 22.369], [7.432, 5.619, 23.474], [3.858, 4.253, 15.002], [4.121, 4.528, 17.723], [7.434, 6.871, 21.89], [4.182, 1.729, 17.63], [9.182, 8.282, 22.372], [5.802, 0.405, 19.421], [7.431, 4.147, 22.086], [5.68, 3.031, 22.376], [0.432, 9.397, 22.086], [9.181, 4.471, 23.901], [7.434, 0.366, 23.48], [7.43, 1.62, 21.898], [7.82, 8.374, 15.402], [0.433, 0.366, 23.48], [5.687, 9.719, 23.901], [2.183, 4.469, 23.904], [9.968, 1.102, 16.239], [2.792, 2.973, 19.991], [7.435, 9.4, 22.083], [1.641, 8.121, 20.17], [7.453, 4.169, 19.425], [8.832, 2.844, 20.292], [5.678, 1.663, 23.852], [5.982, 5.639, 19.56], [2.181, 6.911, 23.842], [0.424, 6.251, 19.801], [5.682, 6.914, 23.844], [3.931, 5.619, 23.472], [2.622, 3.33, 16.582], [3.929, 4.146, 22.084], [9.18, 9.718, 23.904], [9.184, 1.661, 23.852], [9.594, 8.141, 16.431], [9.272, 8.249, 20.253], [7.673, 1.082, 19.89], [2.18, 1.659, 23.855], [7.45, 7.259, 19.748], [5.68, 4.473, 23.898], [3.936, 1.261, 19.561], [2.464, 2.267, 14.902], [8.195, 0.384, 16.752], [2.18, 3.028, 22.379], [0.432, 6.87, 21.889], [3.933, 6.871, 21.889], [2.185, 9.717, 23.899], [0.128, 0.584, 14.45], [9.185, 6.912, 23.846], [0.047, 7.356, 18.136], [1.077, 2.039, 17.272], [0.432, 1.619, 21.897], [2.366, 5.62, 19.818], [0.142, 9.776, 17.243], [9.18, 3.031, 22.378], [4.073, 4.698, 19.787], [3.93, 1.62, 21.897], [5.685, 8.283, 22.37], [9.506, 0.359, 19.564], [3.935, 0.366, 23.479], [3.937, 9.399, 22.086], [5.916, 8.263, 20.333], [0.368, 9.344, 19.26], [0.432, 4.146, 22.087], [0.177, 4.44, 18.713], [9.308, 2.936, 15.989], [3.886, 8.075, 18.653], [7.791, 4.821, 17.558], [4.368, 2.325, 13.047], [2.743, 10.113, 15.448], [0.602, 2.246, 19.451], [10.187, 4.187, 12.325], [3.467, 1.565, 10.748], [6.758, 7.953, 12.764], [0.38, 6.302, 14.073], [1.253, 4.667, 16.149], [6.6, 2.148, 13.108], [8.782, 5.638, 19.979], [5.77, 4.912, 16.301], [7.673, 7.988, 17.836]]}, "structure_after_r2SCAN": {"cell_angstrom": [10.5, 10.5, 29.0], "elements": "O O O Si O Si O Si O O O Si Si O Si O Si O O Si O O O Si Si O O O Si Si O Si O Si O Si O Si O Si O O Si O Si O O O O Si O O O O O O O O O O Si O Si O Si O O O O O Si O O O O O Hf O Hf Hf Hf Hf O O O O Hf O O Hf O O Hf O O Hf O O Hf O O O Hf O O O O Hf O Hf Hf O O O Hf O Hf O Hf O Hf O O Hf O O O O O O O O O O Hf Hf O Hf O Hf O O Hf O O O Rb O O Rb Bi O Rb Rb Bi O Bi O Bi O", "tags": "0001011001011100000101101101110001101010100110110100101011000011010100011111211122112121222222122211211121212212221112121112222121121121221221121111111111111111", "positions_angstrom": [[5.747, 2.725, 7.44], [1.735, 3.892, 5.471], [0.318, 4.396, 7.617], [6.438, 2.899, 8.92], [6.294, 5.914, 7.3], [6.652, 8.776, 16.057], [1.096, 3.843, 10.111], [0.259, 4.372, 5.99], [9.318, 0.576, 5.209], [5.702, 7.48, 15.651], [5.131, 6.697, 5.204], [9.678, 9.824, 10.533], [0.44, 5.01, 9.139], [0.657, 1.924, 12.063], [8.843, 1.992, 5.869], [10.344, 5.91, 5.587], [7.461, 5.685, 8.402], [9.013, 8.357, 5.849], [1.593, 8.544, 7.573], [6.644, 10.433, 10.252], [6.5, 4.325, 5.249], [5.66, 9.256, 9.569], [10.094, 10.044, 12.071], [5.953, 2.95, 5.85], [1.483, 8.022, 9.11], [5.183, 5.672, 11.928], [3.918, 0.04, 8.436], [9.55, 5.37, 9.913], [9.101, 5.357, 11.509], [4.258, 8.956, 8.806], [9.634, 3.344, 5.38], [9.035, 6.769, 6.051], [1.346, 0.962, 8.242], [0.893, 3.488, 11.727], [7.633, 4.673, 11.597], [6.416, 5.857, 5.67], [0.236, 8.727, 9.894], [2.049, 9.017, 6.091], [6.779, 1.356, 9.369], [10.226, 0.905, 8.272], [6.78, 6.226, 9.774], [4.352, 7.884, 7.542], [3.193, 3.701, 6.199], [1.31, 6.4, 9.108], [6.179, 5.108, 10.892], [0.735, 9.336, 5.233], [2.971, 8.439, 9.708], [8.507, 1.649, 12.404], [9.304, 1.963, 7.438], [3.19, 3.27, 13.632], [8.743, 6.346, 7.624], [9.842, 10.011, 7.546], [9.363, 6.56, 15.187], [4.4, 3.028, 5.286], [8.07, 9.588, 10.329], [3.531, 5.275, 6.68], [5.595, 3.669, 10.115], [2.257, 3.963, 12.445], [7.236, 1.981, 5.534], [2.794, 10.474, 6.198], [9.833, 9.723, 5.946], [7.792, 6.409, 5.096], [9.913, 1.04, 12.761], [5.613, 10.003, 16.298], [3.943, 6.858, 6.306], [9.87, 0.786, 9.811], [7.516, 4.09, 8.719], [9.313, 6.753, 12.253], [2.828, 7.73, 5.493], [3.059, 2.506, 7.321], [2.815, 0.906, 7.551], [6.023, 0.328, 11.677], [6.25, 2.037, 14.891], [1.995, 0.771, 19.038], [6.888, 3.016, 17.883], [0.641, 8.445, 14.702], [0.272, 6.122, 22.991], [5.396, 3.734, 19.824], [5.914, 1.484, 16.711], [9.627, 4.976, 16.426], [2.023, 8.787, 21.886], [7.271, 6.123, 22.991], [3.761, 4.39, 14.689], [3.971, 5.066, 17.276], [7.272, 7.376, 21.407], [3.942, 2.214, 17.191], [9.021, 8.786, 21.889], [5.623, 0.985, 18.932], [7.269, 4.652, 21.603], [5.518, 3.536, 21.893], [0.27, 9.902, 21.603], [9.02, 4.975, 23.418], [7.272, 0.871, 22.997], [7.269, 2.125, 21.415], [7.87, 9.106, 15.014], [0.271, 0.87, 22.997], [5.526, 10.224, 23.418], [2.021, 4.973, 23.42], [9.625, 1.542, 16.112], [2.701, 3.502, 19.472], [7.274, 9.904, 21.6], [1.534, 8.621, 19.727], [7.237, 4.714, 19.019], [8.652, 3.352, 19.755], [5.516, 2.168, 23.369], [5.808, 6.216, 19.04], [2.019, 7.416, 23.358], [0.254, 6.734, 19.348], [5.521, 7.418, 23.361], [3.77, 6.123, 22.989], [2.471, 3.754, 16.254], [3.768, 4.65, 21.601], [9.019, 10.222, 23.421], [9.023, 2.166, 23.369], [9.623, 8.546, 15.976], [9.113, 8.804, 19.768], [7.604, 1.608, 19.198], [2.018, 2.163, 23.372], [7.297, 7.797, 19.279], [5.518, 4.977, 23.415], [3.74, 1.751, 19.202], [2.198, 2.53, 14.703], [7.914, 0.962, 17.137], [2.019, 3.533, 21.896], [0.271, 7.375, 21.406], [3.771, 7.376, 21.406], [2.023, 10.221, 23.416], [-0.348, 0.855, 14.342], [9.023, 7.416, 23.363], [-0.038, 7.818, 17.698], [0.743, 2.556, 16.925], [0.271, 2.123, 21.414], [2.177, 6.099, 19.371], [-0.06, 10.232, 16.867], [9.019, 3.535, 21.895], [3.921, 5.251, 19.35], [3.768, 2.124, 21.414], [5.524, 8.787, 21.887], [9.548, 0.978, 19.197], [3.773, 0.87, 22.996], [3.776, 9.903, 21.602], [5.76, 8.808, 19.831], [0.246, 9.855, 18.88], [0.271, 4.65, 21.604], [0.005, 4.955, 18.212], [9.009, 3.347, 15.597], [3.734, 8.538, 18.108], [7.647, 5.388, 17.113], [4.157, 2.204, 12.958], [2.638, 10.386, 14.702], [0.441, 2.824, 19.079], [10.141, 4.339, 12.27], [3.368, 1.861, 10.526], [6.718, 7.984, 12.638], [0.524, 6.559, 13.807], [1.08, 5.09, 15.617], [6.434, 2.259, 12.802], [8.635, 6.159, 19.526], [5.726, 5.365, 15.902], [7.581, 8.374, 17.349]]}, "run_times": ["melt and quench of 2 cells with the learned potential PET-MAD, 64 runs (160 atoms): 1,852 to 6,949 s each on 4 vCPUs (AMD EPYC, Intel Xeon).", "r²SCAN relaxation, 125 runs (160 atoms): 99 to 931 s each on 16 vCPUs (AMD EPYC, Intel Xeon).", "HSE06 single point, 3 runs (160 atoms): 389 to 431 s each on 16 vCPUs (AMD EPYC)."]}